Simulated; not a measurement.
{"formula": "Sr2CuIrO6", "space_group": "I4/m", "property": "magnetic ground state among collinear orders", "method": {"name": "r²SCAN+U (U = 3 eV on Cu)", "program": "dft", "known_error": "It can choose the wrong order, or give one to a crystal that really has none, and on three antiferromagnets of divalent Cu in our tests, r²SCAN with a U made the strongest coupling 1.3 to 1.9 times the measured one. Its competing phases and elements may have used one too. Put on one zero, their energies agreed within 0.13 meV per atom in nine of ten, but about one magnetic run in fifty ended in another state."}, "notes": ["The moments are spins alone, and a site's is that within a sphere whose radius is about 0.4 of its atom's shortest bond. That holds only a third to three quarters of a 4d or 5d ion's spin.", "A label such as O1 counts that element's sites, in the structure's order.", "The values with spin–orbit coupling rest on a further run, with no atom moved and the spins started along c. All the others leave it out.", "The magnetic orders were compared without spin–orbit coupling, which is strong on Ir, and can change which is lowest.", "Where Cu is beyond divalent, the gap and the moments can be false: r²SCAN with a U gave both to LaCuO₃, whose films are paramagnetic metals (Wang et al., arXiv:2504.07369, 2025)."], "caution": "Some of these results are doubtful; see the notes after them.", "values": {"magnetic_order": "antiferromagnetic", "kind_of_order_is_decided_in_this_method": true, "net_moment_μB_per_formula_unit": 0.0, "site_moments_μB": {"Cu": [0.69, -0.69], "Ir": [1.11, -1.11], "O1": [0.18, -0.18], "O2": [0.24, -0.24, 0.21, -0.21, 0.13, -0.13]}, "with_spin_orbit": {"sizes_of_spin_moments_μB": {"Cu": 0.69, "Ir": 1.05, "O": {"from": 0.11, "to": 0.23}}}, "without_it_on_the_same_k_points": {"sizes_of_spin_moments_μB": {"Cu": 0.69, "Ir": 1.11, "O": {"from": 0.12, "to": 0.24}}}, "list_of_orders": [{"order": "spins opposed in half of the Cu–Ir pairs at 3.80 Å, half at 4.26 Å and none of the Cu–Cu pairs at 5.38 Å", "energy_meV_per_magnetic_atom": -22}, {"order": "the ground state's order (spins opposed in half of the Cu–Ir pairs at 3.80 Å, half at 4.26 Å and half of the Cu–Cu pairs at 5.38 Å)", "energy_meV_per_magnetic_atom": -22}, {"order": "spins opposed in half of the Cu–Ir pairs at 3.80 Å, none at 4.26 Å and all of the Cu–Cu pairs at 5.38 Å", "energy_meV_per_magnetic_atom": -22}, {"order": "Cu opposed to Ir (spins opposed in all of the Cu–Ir pairs at 3.80 Å, all at 4.26 Å and none of the Cu–Cu pairs at 5.38 Å)", "energy_meV_per_magnetic_atom": -0.7}, {"order": "parallel spins", "energy_meV_per_magnetic_atom": 0}]}, "structure": {"cell": {"a": 5.373, "c": 8.52}, "sites": [["Sr", "4d", 0, 0.5, 0.25], ["Cu", "2a", 0, 0, 0], ["Ir", "2b", 0, 0, 0.5], ["O", "4e", 0, 0, 0.2731], ["O", "8h", 0.1978, 0.3065, 0]], "relaxed_in": "r²SCAN+U (U = 3 eV on Cu)", "starting_structure": "a calculated one, made by putting other elements into a structure from the Materials Project or the Crystallography Open Database and relaxing it with the learned potential PET-OMat"}, "ground_state": {"method": "r²SCAN+U", "program": "dft", "energy_above_hull_meV_per_atom": 0}, "notes_on_the_results": {"notes": ["By their coarse meshes of k-points, the list's energies can be several meV off.", "Spins are opposed in half of the Cu–Ir pairs at 3.80 Å and in half at 4.26 Å. The spins form (101) layers 2.3 Å apart, two up and two down. The pairs that O bridges at over 140° are Cu–O–Ir at 3.80 Å (155°) and 4.26 Å (180°), half opposed.", "This is the lowest state found from nine collinear starts. The list's distances and energies, per Cu or Ir atom, are from rougher runs with fewer k-points, on the structure relaxed from parallel spins. With the two compared states relaxed and with the full k-points, this state lies 29 meV per Cu or Ir atom below parallel spins. The order that is lowest in the list has no final run to set against this one, so the pattern of the opposed spins is in doubt. The list leaves out further states, from −20 up. In the list, the state at 0 is a metal.", "In its magnetic order, a distortion shifts atoms by up to 0.03 Å, which is averaged out in the structure that is given.", "The electrons with a U may settle in several states, and this is the lowest that a search found in this cell.", "The crystal has moments on Ir, which has no U, and in our tests on such compounds the gap in r²SCAN+U was typically a third of HSE06's."]}}